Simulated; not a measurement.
{"formula": "BaCu2CdF8", "space_group": "I422", "property": "magnetic ground state among collinear orders", "method": {"name": "r²SCAN", "program": "dft", "known_error": "On insulators without a U in our tests, it told rightly whether a magnet has a net moment or is an antiferromagnet in 124 of 135, missed measured ordered moments by 0.4 μB on average, and gave an order to 9 of 22 that really have none. Its competing phases and elements may have used any of our builds. Put on one zero, their energies agreed within 0.13 meV per atom in nine of ten, but about one magnetic run in fifty ended in another state."}, "notes": ["The moments are spins alone, and a site's is that within a sphere whose radius is about 0.4 of its atom's shortest bond."], "caution": "Some of these results are doubtful; see the notes after them.", "values": {"magnetic_order": "antiferromagnetic", "kind_of_order_is_decided_in_this_method": true, "net_moment_μB_per_formula_unit": 0.0, "site_moments_μB": {"Cu": [0.76, -0.76], "F": [0.06, -0.06]}, "list_of_orders": [{"order": "the ground state's order (spins opposed in none of the Cu–Cu pairs at 4.03 Å and all at 5.21 Å)", "energy_meV_per_magnetic_atom": -1.9}, {"order": "spins opposed in all of the Cu–Cu pairs at 4.03 Å and none at 5.21 Å", "energy_meV_per_magnetic_atom": -1.2}, {"order": "spins opposed in half of the Cu–Cu pairs at 4.03 Å and all at 5.21 Å", "energy_meV_per_magnetic_atom": -1.0}, {"order": "spins opposed in half of the Cu–Cu pairs at 4.03 Å and half at 5.21 Å", "energy_meV_per_magnetic_atom": -0.8}, {"order": "parallel spins", "energy_meV_per_magnetic_atom": 0}]}, "structure": {"cell": {"a": 5.701, "c": 10.417}, "sites": [["Ba", "2a", 0, 0, 0], ["Cu", "4d", 0, 0.5, 0.25], ["Cd", "2b", 0, 0, 0.5], ["F", "16k", 0.1469, 0.3105, 0.3751]], "relaxed_in": "r²SCAN", "starting_structure": "a calculated one, made by putting other elements into a structure from the Materials Project or the Crystallography Open Database and relaxing it with the learned potential PET-OMat"}, "ground_state": {"method": "r²SCAN", "program": "dft", "energy_above_hull_meV_per_atom": 30}, "notes_on_the_results": {"notes": ["By their coarse meshes of k-points, the list's energies can be several meV off.", "Spins are parallel out to 4.03 Å, and opposed in all of the Cu–Cu pairs at 5.21 Å and in none at 5.70 Å. The spins form alternating (001) layers, 5.2 Å apart.", "This is the lowest state found from eight collinear starts. The list's distances and energies, per Cu, are from rougher runs with fewer k-points, on the structure relaxed from parallel spins. With the full k-points, and relaxed only where that promised a gain, this state lies 1.9 meV per Cu below parallel spins. Relaxing this order promised next to no gain, so its structure is the one to which the parallel start relaxed. The list leaves out further states, from −0.7 up.", "Without a U, the gap in r²SCAN of a compound with moments on an open d shell can be several times too narrow."]}}